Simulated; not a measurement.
{"formula": "LiInTe2", "space_group": "I-42d", "property": "relaxed structure and ground state", "method": {"name": "BEEF-vdW", "program": "VASP 6.6.1", "in_general": "The crystal is relaxed with density functional theory in VASP, a plane-wave PAW code, using BEEF-vdW, a nonlocal van der Waals functional that was trained on molecules, solids and surfaces, with spin. DFT starts from a learned potential's guess (PET-MAD or PET-OMat) where that lies near the starting structure, and from the starting structure too where the guess goes far. A few collinear magnetic orders are tried wherever a moment survives, and the relaxation keeps the starting symmetry unless such an order lowers it. All this is at 0 K, for perfectly ordered crystals, without zero-point energy, spin–orbit coupling or a Hubbard U. VASP gives the energies, forces and stresses, and our own optimiser moves the atoms and the cell, with the stress corrected for the finite cutoff.", "caveats": ["Spin–orbit coupling, which is left out, may narrow this gap. In our tests on 257 tellurides, pooled over methods from PBE and r²SCAN to hybrids and G₀W₀, it took 0.2 eV off the gap in the median, and up to 0.6."]}, "values": {"volume_Å3_per_atom": 34.91, "density_g_per_cm3": 4.48, "formation_energy_eV_per_atom": -0.643, "band_gap_eV": 1.34, "least_direct_gap_eV": 1.34, "magnetic_order": "none"}, "structure": {"cell": {"a": 6.572, "c": 12.933}, "sites": [["Li", "4a", 0, 0, 0], ["In", "4b", 0, 0, 0.5], ["Te", "8d", 0.2419, 0.25, 0.125]], "relaxed_in": "BEEF-vdW", "starting_structure": "a calculated one from the Materials Project", "before_relaxation": {"space_group": "I-42d", "cell": {"a": 6.487, "c": 12.648}, "sites": [["Li", "4a", 0, 0, 0], ["In", "4b", 0, 0, 0.5], ["Te", "8d", 0.2435, 0.25, 0.125]]}}, "notes_on_the_results": {"notes": ["Relaxed LiInTe₂: space group I-42d, 8 atoms in the primitive cell, 34.91 Å³ per atom, 4.48 g/cm³", "Neighbours: Li has 4 Te at 2.80 Å [LiTe₄ tetrahedron]. In has 4 Te at 2.86 Å [InTe₄ tetrahedron]. Te has 2 Li at 2.80 Å and 2 In at 2.86 Å.", "Formation energy: −0.643 eV per atom, from bcc Li (space group Im-3m), tetragonal In (space group I4/mmm) and trigonal Te (space group P3_121).", "Magnetism: no moments survive from a start with parallel spins.", "Band gap (BEEF-vdW): 1.34 eV, direct, at Γ. Spin–orbit coupling, which is left out, may narrow this gap. In our tests on 257 tellurides, pooled over methods from PBE and r²SCAN to hybrids and G₀W₀, it took 0.2 eV off the gap in the median, and up to 0.6."]}, "run_times": {"this_calculation": ["VASP, BEEF-vdW single point, 2 runs (8 atoms): 37 s (75 k-points) and 67 s (16 k-points, spin-polarised, light settings) on 16 vCPUs.", "The learned potential PET-OMat, finite-difference Hessian to precondition DFT's relaxation (8 atoms): 7 s on 4 vCPUs (Intel Xeon).", "VASP, BEEF-vdW relaxation (8 atoms, 16 k-points, 3 steps): 74 s on 16 vCPUs (AMD EPYC).", "VASP, BEEF-vdW single point with band energies (8 atoms, 32 k-points, bands at 42 k-points): 95 s on 16 vCPUs (AMD EPYC).", "Together these used 73 vCPU-minutes."]}}